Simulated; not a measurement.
{"formula": "KCaMnCl6", "space_group": "C2/c", "property": "Bader charges", "method": {"name": "r²SCAN+U+rVV10 (U = 1.7 eV on Mn), with Bader's analysis of the density", "program": "our DFT code", "known_error": "In our tests on over 100 crystals, our DFT code's and VASP's mean charges of an element differed by 0.01 e in the median, and by about 0.3 e at most, in perchlorates, where our DFT code's match a calculation with all the electrons."}, "notes": ["Sites are numbered by element in the order of the structure's list, and are given only where an element's atoms differ by 0.05 e or more.", "A Bader charge is not an oxidation state: in a salt it's usually smaller, and in an alloy it also counts how the atoms share the space.", "Our own script averages the atoms' charges, and gives any maximum of the density on a bond between two like atoms of a non-metal or metalloid to those atoms.", "The remaining notes are on the crystal's structure and ground state.", "In our tests on five chlorides and bromides, the gap in r²SCAN with a U was up to 1.5 eV too narrow.", "r²SCAN+U+rVV10 can choose the wrong magnetic order, or give one to a crystal that really has none."], "caution": "The crystal's structure or ground state is in some doubt; see the notes after the results.", "structure": {"cell": {"a": 6.948, "b": 11.243, "c": 12.984, "beta": 92.86}, "sites": [["K", "4a", 0, 0, 0], ["Ca", "4e", 0, 0.3204, 0.25], ["Mn", "4e", 0, 0.6653, 0.25], ["Cl", "8f", 0.1308, 0.4824, 0.8575], ["Cl", "8f", 0.1603, 0.1919, 0.8527], ["Cl", "8f", 0.2113, 0.1733, 0.3673]], "relaxed_in": "r²SCAN+U+rVV10 (U = 1.7 eV on Mn)", "starting_structure": "a calculated one from the Alexandria database"}, "values": {"mean_charges_e": {"K": 0.87, "Ca": 1.6, "Mn": 1.63, "Cl": -0.68}, "charges_of_unlike_sites_e": {"Cl1": -0.64, "Cl2": -0.65, "Cl3": -0.77}, "mean_basin_volumes_Å3": {"K": 21.6, "Ca": 13.2, "Mn": 9.5, "Cl": 33.9}}, "ground_state": {"method": "r²SCAN+U+rVV10", "program": "our DFT code", "energy_above_hull_meV_per_atom": 53, "magnetic_order": "ferromagnetic", "kind_of_order_is_decided_in_this_method": false}, "notes_on_the_results": {"notes": ["The basins leave out 2% of the cell, where the density is under 0.001 electrons per bohr³.", "The remaining notes are on the crystal's structure and ground state.", "The crystal's relaxation began in space group P-31c with 18 atoms in the primitive cell, and didn't keep that symmetry.", "The magnetic order is undecided, since the lowest states are too close to rank with confidence.", "The gap depends on the order: in r²SCAN+U+rVV10 and on the same k-points, another state, with opposed spins and no net moment, has a gap that is 0.07 eV wider."]}, "run_times": {"this_property": ["Our DFT code, r²SCAN+U+rVV10 single point with Bader charges (18 atoms, 96 k-points, spin-polarised): 74 s on 16 vCPUs (Intel Xeon)."]}}